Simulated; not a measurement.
{"step": "CCCC* → 2 C2*", "face": "Ru(0001)", "about": "Part of a survey of atoms and small clusters of C, B, Si and P, some with N or O, which a precursor or co-reactant might leave in the thermal atomic layer deposition of Ru on itself. The slab was cut from the crystal at rev-vdW-DF2's lattice (a = 2.711, c = 4.276 Å), and is 6.4 Å thick, with its lowest 50% of atoms held. In rev-vdW-DF2's tests of this slab with Cl, CO and an adatom, a finer k-mesh than the energies' moved an energy of adsorption by up to 0.01 eV (0.5%), a wider cell (where the site was the same) by 0.01 eV (0.6%), and more held layers by 0.07 eV (3.3%), where the percentages are of those energies' mean size.", "method": "Plane-wave PAW DFT in our DFT code. rev-vdW-DF2 made the structures and vibrations, from starts that learned potentials proposed, and r²SCAN+rVV10, optB88-vdW and RPBE are single points on those structures. optB88-vdW is close kin to rev-vdW-DF2, so their agreement shows little, and RPBE has no dispersion, so it binds large fragments too weakly. A star marks what is adsorbed. Each fragment is alone in its cell on a clean face, where a film that grows is crowded and rough. Energies are electronic, with no zero-point energy unless they say so. The slab is Ru64, with its lowest 32 atoms held, in a cell of 1.02 nm² by 22.5 Å, with a dipole correction. Its k-mesh is 2×2 shifted for structures and 3×3 shifted for energies, which are extrapolated from a Gaussian smearing of 0.2 eV. Each energy had a search for lower electronic states. rev-vdW-DF2's also tested for a magnet, and the other methods have spin only where it found one. Wavenumbers are with the slab held still, so by the reduced mass the stretch of a bond to one of its atoms is too low, by up to about half where that atom is much the lighter. Reactants and products are each at their lowest found, and apart, from runs that aren't among those timed here. Atoms count as bonded within 1.22 times the sum of their covalent radii plus 0.1 Å, and hollows of different stacking aren't told apart.", "search": "The learned potential PET-MAD began 18 scans and 40 guesses with the bonds half made, and refined the lowest, which it also tried at 24 other places. Another learned potential climbed from 32 copies of the lowest tops. DFT tried 2 of the lowest paths, and a lower one may exist. Moves between sites and conformers are taken to be faster than the step. One calculator jumped between all these structures, which is the likely cause of any warning on its trajectory's energy.", "known_errors": ["Against 15 barriers of small molecules on Ru, Rh, Ir and NiAl, derived from measurements (three are those of functionals that match molecular beams, one of them RPBE), the mean absolute error was 0.41 eV (46% of the mean size) in rev-vdW-DF2, 0.50 (55%) in r²SCAN+rVV10, 0.35 (39%) in optB88-vdW and 0.16 (18%) in RPBE. On average rev-vdW-DF2 put the 7 from the gas 0.56 eV (77%) too low, the 5 splittings on the surface 0.29 eV (31%) too low and the 3 recombinations 0.28 eV (22%) too high. In rev-vdW-DF2, 29 differences between them of over 0.2 eV (0.87 on average) were 58% off, and 86% had the right sign. So rev-vdW-DF2 missed our pass mark (0.2 eV and 25%, with differences under 50% off and 85% right in sign). RPBE met it. Trends between faces are barely tested. No measured case had a halogen, a precursor or a large ligand, or was on Mo or a silicide.", "No measured case had B, Si, P, a bare cluster or a C–C scission, and the error in an energy of formation grows with each atom.", "A random 162 steps were searched again on PET-MAD alone, about three times as hard and from another seed. In rev-vdW-DF2 its top was over 0.1 eV lower (about 14% of a typical barrier) in 24, and that much higher in 11. Only 10 of the lower ones were converged saddles that lead to the products, and those were at most 0.5 eV lower.", "As a test of the program alone, VASP made r²SCAN+rVV10 single points on the same structures for 1099 steps of smaller fragments without spin. Its barriers differed from our DFT code's by a mean 0.004 eV (0.6% of their mean size), and by at most 0.03."], "outcome": "The top is a saddle that was converged on DFT's forces, with a negative curvature along its mode. DFT relaxations from its two sides gave the structures before and after it. Those could stop at 0.05 eV/Å, so either may be a shelf and no true minimum.", "top_above_the_reactants_eV": {"rev-vdW-DF2": 1.25, "r²SCAN+rVV10": 1.23, "optB88-vdW": 1.3, "RPBE": 1.27, "range": "0.07 eV, 6% of their mean size (0.07 eV without RPBE)"}, "reaction_energy_eV": {"rev-vdW-DF2": -0.22, "r²SCAN+rVV10": -0.38, "optB88-vdW": -0.18, "RPBE": -0.2, "range": "0.20 eV, 82% of their mean size (0.20 eV without RPBE)", "signs": "agree"}, "rates": {"about": "By transition-state theory, at kT/h over the highest in free energy of the top and the two sides, with no tunnelling, diffusion or count of equivalent paths. Where two fragments meet, a constant is per site, and is to be multiplied by both coverages. The adsorbate's atoms vibrate harmonically on a rigid slab, with imaginary modes and those under 50 cm⁻¹ raised to that, which understates the entropy of what is loosely bound.", "°C": [200, 300, 400], "forward": {"rev-vdW-DF2_zero_point_change_to_the_top_eV": -0.05, "rev-vdW-DF2_prefactor_over_the_top_at_300_°C_per_s": "3.5e+12", "log10_rate_constant_per_s": {"rev-vdW-DF2": [-0.2, 2.0, 3.6], "r²SCAN+rVV10": [0.0, 2.2, 3.8], "optB88-vdW": [-0.7, 1.6, 3.3], "RPBE": [-0.5, 1.8, 3.5], "range": [0.7, 0.6, 0.5], "range_without_RPBE": [0.7, 0.6, 0.5]}}, "backward": {"rev-vdW-DF2_zero_point_change_to_the_top_eV": -0.04, "rev-vdW-DF2_prefactor_over_the_top_at_300_°C_per_s": "1.1e+13", "log10_rate_constant_per_s": {"rev-vdW-DF2": [-2.3, 0.4, 2.4], "r²SCAN+rVV10": [-3.7, -0.8, 1.3], "optB88-vdW": [-2.4, 0.4, 2.3], "RPBE": [-2.3, 0.4, 2.4], "range": [1.4, 1.2, 1.1], "range_without_RPBE": [1.4, 1.2, 1.1]}}}, "in_rev-vdW-DF2": {"apart": {"CCCC*": "C to 3 Ru (×2); C to 2 Ru (×2)", "C2*": "C to 3 Ru (×2)"}, "along_the_path": {"before": {"eV_against_the_top_on_the_structures_mesh": -1.22, "parting_C2–C3_Å": 1.36, "bonded": "C to 3 Ru (×2); C to 2 Ru (×2)"}, "top": {"eV_against_the_top_on_the_structures_mesh": 0.0, "parting_C2–C3_Å": 2.04, "bonded": "C to 3 Ru (×4)"}, "after": {"eV_against_the_top_on_the_structures_mesh": -0.1, "parting_C2–C3_Å": 2.4, "bonded": "C to 3 Ru (×4)"}}, "at_the_top": {"bonds_to_the_slab_Å": {"C1–Ru(s)": [2.01, 2.12, 2.13], "C2–Ru(s)": [2.11, 2.21, 2.27], "C3–Ru(s)": [2.09, 2.09, 2.21], "C4–Ru(s)": [2.03, 2.12, 2.16]}, "own_bonds_Å": {"C1–C2": 1.38, "C3–C4": 1.37}, "bader_charge_e": -1.63, "bader_charges_e": {"C1": -0.47, "C2": -0.34, "C3": -0.39, "C4": -0.43}, "work_function_eV": {"clean": 5.3, "with_it": 5.51}, "d_band_centre_of_the_bonded_atoms_when_clean_eV": -1.46, "largest_move_of_a_slab_atom_Å": 0.25, "wavenumbers_cm-1": "303i 259 333 353 374 381 391 408 474 486 1222 1249", "structure_Å": "C1 0.00 0.00 1.36; C2 -0.13 -1.36 1.55; C3 1.58 -2.45 1.43; C4 1.51 -3.82 1.41; Ru(s) -1.44 -0.76 0.01; Ru(s) 1.55 -0.81 0.14; Ru(s) 0.08 1.57 0.12; Ru(s) -0.11 -3.08 0.17; Ru(s) 2.97 -3.15 0.03; Ru(s) 1.42 -5.38 0.12"}}, "run_times": ["a search for a fragment's poses with the learned potential PET-MAD (68 atoms): 303 s on 16 vCPUs (Intel Xeon).", "a search for a step's saddles with the learned potential PET-MAD (68 atoms): 892 s on 16 vCPUs (Intel Xeon).", "rev-vdW-DF2 search for a saddle and its ends in our DFT code, with the learned potential PET-MAD choosing the steps, 2 runs (68 atoms): 541 to 794 s each on 16 vCPUs (AMD EPYC, Intel Xeon).", "rev-vdW-DF2 relaxation of a slab in our DFT code (64 atoms): 29 s on 16 vCPUs (AMD EPYC).", "rev-vdW-DF2 single point on a slab in our DFT code, with a search for lower electronic states, 3 runs (64 to 68 atoms): 16 to 310 s each on 16 vCPUs (AMD EPYC).", "r²SCAN+rVV10 single point on a slab in our DFT code, with a search for lower electronic states, 2 runs (64 to 68 atoms): 130 to 276 s each on 16 vCPUs (AMD EPYC, Intel Xeon).", "optB88-vdW single point on a slab in our DFT code, with a search for lower electronic states, 2 runs (64 to 68 atoms): 32 to 69 s each on 16 vCPUs (AMD EPYC).", "RPBE single point on a slab in our DFT code, with a search for lower electronic states, 2 runs (64 to 68 atoms): 24 to 124 s each on 16 vCPUs (AMD EPYC, Intel Xeon).", "searches for saddles and their ends with a learned potential, and not DFT (68 atoms): 15 s on one shared H100.", "rev-vdW-DF2 force constants of an adsorbate by finite differences in our DFT code (68 atoms): 318 s on 16 vCPUs (AMD EPYC)."]}